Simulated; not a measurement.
{"formula": "La2SiO4(CN2)", "space_group": "P2_1/c", "property": "band gap under pressure", "method": {"name": "r²SCAN, from cells of slightly less and more volume with the shape and atoms relaxed, at 0 K", "program": "dft", "known_error": "In our tests of r²SCAN on nine mostly stiff crystals without moments, the gap's dE/d ln V was on average 1.0 eV from the measured one and its dE/dP 7 meV per GPa, though a soft crystal's error per GPa can be many times that."}, "notes": ["The remaining notes are on the crystal's structure and ground state.", "The gap in r²SCAN is typically 20 to 30% too narrow, by our tests."], "caution": "Some of these results are doubtful; see the notes after them.", "structure": {"cell": {"a": 6.521, "b": 12.83, "c": 6.663, "beta": 105.29}, "sites": [["La", "4e", 0.0296, 0.1455, 0.3288], ["La", "4e", 0.4128, 0.5987, 0.7188], ["Si", "4e", 0.0919, 0.0994, 0.811], ["C", "4e", 0.4736, 0.6524, 0.2337], ["O", "4e", 0.0246, 0.6656, 0.5425], ["O", "4e", 0.1062, 0.5517, 0.8704], ["O", "4e", 0.222, 0.18, 0.7022], ["O", "4e", 0.2536, 0.007, 0.9122], ["N", "4e", 0.3708, 0.7048, 0.3266], ["N", "4e", 0.4261, 0.0982, 0.3593]], "relaxed_in": "r²SCAN", "starting_structure": "a calculated one from the Materials Project"}, "values": {"gap_slope_with_pressure_meV_per_GPa": null, "gap_slope_with_log_volume_eV": null, "least_direct_gap_slope_with_log_volume_eV": -3.59, "hydrostatic_bulk_modulus_GPa": 93.0}, "ground_state": {"method": "r²SCAN", "program": "dft", "energy_above_hull_meV_per_atom": 0, "band_gap_eV": 4.31, "magnetic_order": "none"}, "notes_on_the_results": {"notes": ["With 2% less and more volume (steps of 0.02 in ln V), and the shape and atoms relaxed, the pressure changes by +2.04 and −1.68 GPa, which is a bulk modulus of 93.0 GPa. Each 1% of volume changes a by 0.26%, b by 0.33% and c by 0.34%, and the angles too.", "The r²SCAN gap changes by +52 meV when squeezed and by −75 meV when stretched. Those make no single slope, as the bottom of the conduction bands moves to another k-point when squeezed. The squeezed side alone gives a dE/d ln V of −2.59 eV and the stretched side −3.75, and neither counts as a result.", "The least direct gap changes by +69 meV when squeezed and by −75 meV when stretched, so its dE/d ln V is −3.59 eV and its dE/dP is 38.6 meV per GPa."]}, "run_times": {"this_property": ["r²SCAN relaxation in a fixed cell, 9 runs (40 atoms, 80 k-points): from 43 s (4 steps) to 98 s (6 steps) on 16 vCPUs (AMD EPYC), summing to 9.4 min.", "r²SCAN single point with band energies, 3 runs (40 atoms, 18 k-points, bands at 28 k-points): 16 to 18 s each on 16 vCPUs (AMD EPYC), summing to 51 s.", "Together these used 2.7 vCPU-hours."]}}